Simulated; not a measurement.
{"formula": "Ca2AgSn3", "space_group": "Cm", "property": "Bader charges", "method": {"name": "r²SCAN, with Bader's analysis of the density", "program": "our DFT code", "known_error": "In our tests on over 100 crystals, our DFT code's and VASP's mean charges of an element differed by 0.01 e in the median, and by about 0.3 e at most, in perchlorates, where our DFT code's match a calculation with all the electrons."}, "notes": ["Sites are numbered by element in the order of the structure's list, and are given only where an element's atoms differ by 0.05 e or more.", "A Bader charge is not an oxidation state: in a salt it's usually smaller, and in an alloy it also counts how the atoms share the space.", "Our own script averages the atoms' charges, and gives any maximum of the density on a bond between two like atoms of a non-metal or metalloid to those atoms.", "Electrons between the atoms, as in an electride, count as an atom's unless the density has a maximum there.", "The values leave out spin–orbit coupling."], "values": {"mean_charges_e": {"Ca": 1.37, "Ag": -0.66, "Sn": -0.69}, "charges_of_unlike_sites_e": {"Sn1": -0.75, "Sn2": -0.66, "Sn3": -0.68}, "mean_basin_volumes_Å3": {"Ca": 15.6, "Ag": 26.8, "Sn": 33.6}}, "structure": {"cell": {"a": 11.283, "b": 5.001, "c": 7.494, "beta": 131.31}, "sites": [["Ca", "2a", 0, 0, 0], ["Ca", "2a", 0.0881, 0, 0.5928], ["Ag", "2a", 0.3723, 0, 0.1903], ["Sn", "2a", 0.3791, 0, 0.5849], ["Sn", "2a", 0.6888, 0, 0.402], ["Sn", "2a", 0.7164, 0, 0.0191]], "relaxed_in": "r²SCAN", "starting_structure": "a calculated one from the Alexandria database"}, "ground_state": {"method": "r²SCAN", "program": "our DFT code", "energy_above_hull_meV_per_atom": 80, "magnetic_order": "none"}, "run_times": {"this_property": ["Our DFT code, r²SCAN single point with Bader charges (6 atoms, 560 k-points): 67 s on 4 vCPUs (Intel Xeon)."]}}